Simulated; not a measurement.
{"formula": "Mn3Ga2Al", "space_group": "Cmmm", "property": "Bader charges", "method": {"name": "r²SCAN, with Bader's analysis of the density", "program": "our DFT code", "known_error": "In our tests on over 100 crystals, our DFT code's and VASP's mean charges of an element differed by 0.01 e in the median, and by about 0.3 e at most, in perchlorates, where our DFT code's match a calculation with all the electrons."}, "notes": ["Sites are numbered by element in the order of the structure's list, and are given only where an element's atoms differ by 0.05 e or more.", "A Bader charge is not an oxidation state: in a salt it's usually smaller, and in an alloy it also counts how the atoms share the space.", "Our own script averages the atoms' charges, and gives any maximum of the density on a bond between two like atoms of a non-metal or metalloid to those atoms.", "Electrons between the atoms, as in an electride, count as an atom's unless the density has a maximum there.", "The remaining notes are on the crystal's structure and ground state.", "r²SCAN can give a metal moments that are too large, or that the real one lacks, and can choose the wrong order.", "r²SCAN's large moments on Mn made several metals' volumes over 5% too large in our tests."], "caution": "The crystal's structure or ground state is in some doubt; see the notes after the results.", "values": {"mean_charges_e": {"Mn": 0.09, "Ga": -0.53, "Al": 0.8}, "charges_of_unlike_sites_e": {"Mn1": -0.02, "Mn2": 0.15}, "mean_basin_volumes_Å3": {"Mn": 13.5, "Ga": 16.4, "Al": 10.9}}, "structure": {"cell": {"a": 3.924, "b": 11.778, "c": 3.641}, "sites": [["Mn", "2a", 0, 0, 0], ["Mn", "4i", 0, 0.3328, 0], ["Ga", "4j", 0, 0.1646, 0.5], ["Al", "2c", 0.5, 0, 0.5]], "relaxed_in": "r²SCAN", "starting_structure": "a calculated one from the Alexandria database"}, "ground_state": {"method": "r²SCAN", "program": "our DFT code", "energy_above_hull_meV_per_atom": 0, "magnetic_order": "antiferromagnetic"}, "notes_on_the_results": {"notes": ["The remaining notes are on the crystal's structure and ground state.", "Against the structure on which the magnetic orders were first compared, the lowest one's relaxation strains the crystal by up to 3.3%."]}, "run_times": {"this_property": ["Our DFT code, r²SCAN single point with Bader charges (12 atoms, 540 k-points, spin-polarised): 25 s on 16 vCPUs (AMD EPYC)."]}}